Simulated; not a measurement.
{"formula": "BiSbO4", "space_group": "C2/c", "property": "the optical frequencies, with the atoms that move in each", "method": {"name": "lattice dynamics at Γ, starting from the crystal as relaxed in vdW-DF3-opt2", "program": "VASP 6.6.1", "run_in": "vdW-DF3-opt2", "as_run": ["VASP calculated the vibrations at Γ from displacements in vdW-DF3-opt2, for the relaxed crystal."], "in_general": "The harmonic frequencies at the zone centre of the primitive cell are calculated in the ground state's own method and magnetic order, for a metal or an insulator. They leave out the longitudinal shift, anharmonicity and the rest of the zone, so they can't show that a crystal is stable. Against 15 or more crystals' measurements, r²SCAN's and HSE06's highest frequency was typically 2 or 3% off, more if soft. Our DFT code gives the force constants, or VASP the forces on displaced atoms, from which our own scripts take them. The scripts impose the crystal's symmetry and the acoustic sum rule, and find the modes."}, "notes": ["VASP calculated the vibrations at Γ from displacements in vdW-DF3-opt2, for the relaxed crystal."], "values": {"lowest_optical_vibration_at_Γ_in_cm⁻¹": 55, "highest_vibration_at_Γ_without_the_longitudinal_shift_in_cm⁻¹": 716}, "structure": {"cell": {"a": 12.058, "b": 4.965, "c": 5.506, "beta": 106.24}, "sites": [["Bi", "4e", 0, 0.2449, 0.25], ["Sb", "4c", 0.25, 0.25, 0], ["O", "8f", 0.0954, 0.094, 0.9632], ["O", "8f", 0.1844, 0.4488, 0.669]], "relaxed_in": "vdW-DF3-opt2", "starting_structure": "a measured one from the Crystallography Open Database"}, "notes_on_the_results": {"notes": ["Optical vibrations at Γ in cm⁻¹, each with the element that has the largest share of its kinetic energy: 55 (99% Bi), 73 (44% Bi), 117 (47% Sb), 135 (99% Bi), 135 (70% Bi), 148 (45% O), 157 (72% O), 179 (66% O), 198 (82% Sb), 206 (99% O), 235 (82% O), 241 (99% O), 245 (75% O), 257 (84% Sb), 265 (71% Sb), 297 (99% O), 308 (91% O), 361 (89% O), 380 (99% O), 384 (84% O), 402 (100% O), 404 (59% O), 427 (100% O), 455 (100% O), 495 (93% O), 541 (100% O), 575 (100% O), 579 (95% O), 600 (93% O), 628 (94% O), 657 (95% O), 696 (100% O), 716 (100% O). In a polar crystal these are the transverse frequencies.", "Each element's frequency in cm⁻¹, if one of its atoms moved in every primitive cell, all in step, with the other atoms held, as a root mean square over sites and directions: Bi 118, Sb 252 and O 446. The root mean square of all the frequencies at Γ, with the three acoustic ones as zero, is 381 cm⁻¹."]}, "run_times": {"this_calculation": ["VASP, vdW-DF3-opt2 forces in one displaced cell for Γ phonons, 18 runs (12 atoms, 100 k-points): 2.3 to 4.3 min each on 16 vCPUs, summing to 59 min."]}}